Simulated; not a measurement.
{"formula": "Mg2Ge", "space_group": "P-62m", "property": "plasma frequency and Fermi velocity", "method": {"name": "r²SCAN", "program": "The DFT code and BoltzTraP2 26.3.1", "known_error": "In our tests on 28 metals, its plasma frequencies missed the measured ones by 13% in the median and were mostly too high, most of all in the magnets Fe and FeSn, at 1.7 and 2.6 times the measured."}, "notes": ["BoltzTraP2 interpolated the bands from 126 irreducible k-points. The sums over the Fermi surface are at 300 K, without spin–orbit coupling. The plasma frequency is Drude's, unscreened. All electrons are taken to have one mean free path λ, which isn't calculated. Correlations that make electrons heavier are left out."], "values": {"plasma_frequency_eV": 3.23, "rms_fermi_velocity_1e5_m_per_s": 7.53, "resistivity_times_mean_free_path_1e-16_ohm_m2": 37.4, "lowest_plasma_frequency_eV": 2.42, "highest_plasma_frequency_eV": 4.43, "resistivity_times_mean_free_path_along_best_axis_1e-16_ohm_m2": 21.1, "resistivity_times_mean_free_path_along_worst_axis_1e-16_ohm_m2": 61.0}, "structure": {"cell": {"a": 7.073, "c": 4.128}, "sites": [["Mg", "3f", 0.4064, 0, 0], ["Mg", "3g", 0.7437, 0, 0.5], ["Ge", "1a", 0, 0, 0], ["Ge", "2d", "1/3", "2/3", 0.5]], "relaxed_in": "r²SCAN", "starting_structure": "a calculated one from the Alexandria database"}, "ground_state": {"method": "r²SCAN", "program": "dft", "energy_above_hull_meV_per_atom": 101, "magnetic_order": "none"}, "notes_on_the_results": {"notes": ["The plasma frequency is 2.42 eV in the ab plane and 4.43 along c, with a root mean square of 3.23. On their own k-mesh, these sums have 0.14 states per eV and atom at the Fermi level.", "The resistivity times λ is 61.0 × 10⁻¹⁶ Ω m² in the ab plane and 21.1 along c, with a harmonic mean of 37.4.", "The remaining notes are on the crystal's structure and ground state.", "The crystal lies 101 meV per atom above another structure of this formula, a measured one (COD 9009014) in space group Fm-3m."]}, "run_times": {"this_property": ["r²SCAN single point with band energies (9 atoms, 360 k-points, bands at 48 k-points): 24 s on 4 vCPUs (AMD EPYC).", "r²SCAN single point with band energies, 2 runs (9 atoms, 360 k-points): 12 s (bands at 126 k-points) and 16 s (bands at 320 k-points) on 16 vCPUs (AMD EPYC).", "BoltzTraP2, band interpolation and Boltzmann transport, 2 runs (9 atoms, 6 bands): 7 s (48 irreducible k-points) and 7 s (126 irreducible k-points) on 4 vCPUs (Intel Xeon).", "Together these used 10 vCPU-minutes."]}}